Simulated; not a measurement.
{"formula": "Cs2YCuI6", "space_group": "C2/m", "property": "relaxed structure and formation energy", "method": {"name": "r²SCAN+rVV10", "program": "our DFT code"}, "notes": ["A learned potential took the relaxation's first steps, and DFT finished it. No distortion of lower symmetry was looked for, except any that an order of spins or orbitals brings, so the crystal may be unstable against one.", "The values with spin–orbit coupling rest on a further run, with no atom moved. All the others leave it out. In our tests on six compounds, our DFT code and VASP differed by 0.01 eV per atom on average in the coupling's effect on the formation energy.", "The hull is built from a list of measured and predicted phases of these elements, in the same method. Most of those were relaxed by a learned potential and then loosely by DFT, which in a few left the potential's cell as it was.", "In our tests the cohesive energies of 22 transition metals missed by 0.4 eV per atom on average, and a compound carries its elements' errors in proportion.", "A label such as I1 counts that element's sites, in the structure's order.", "The formation energy is relative to bcc Cs, hcp Y (ferromagnetic in r²SCAN+rVV10, unlike the real metal; the moments lower that metal by about 40 meV per Y atom), fcc Cu and solid I₂.", "r²SCAN binds monovalent Cu in halides too weakly against divalent Cu and the metal, by 0.3 to 0.5 eV for each Cu atom in our tests against measurement. So it makes the real CuCl, CuBr and CuI unstable, and halides with less Cu too stable.", "r²SCAN+rVV10 puts Cu's and Ag's filled d levels too high, so such a compound's gap is typically 1 to 2 eV too narrow, and can close."], "values": {"formation_energy_eV_per_atom": -1.38, "energy_above_hull_meV_per_atom": 57, "cohesive_energy_eV_per_atom": 3.26, "band_gap_eV": 2.16, "gap_is_direct": false, "least_direct_gap_eV": 2.4, "density_g_per_cm3": 4.81, "volume_Å3_per_atom": 40.71, "magnetic_order": "none", "formation_energy_with_spin_orbit_eV_per_atom": -1.365, "band_gap_with_spin_orbit_eV": 2.13, "least_direct_gap_with_spin_orbit_eV": 2.38, "dimensions_of_bonding": 3, "is_polar": false, "nearest_neighbours_Å": {"Cu–I": 2.57, "Y–I": 3.0, "Cs–I": 3.88}, "neighbours": {"Cs": "10 I at 3.88 to 4.48 Å [2 more I at 4.78 Å]", "Y": "6 I (2 at 3.00, 2 at 3.02 and 2 at 3.04 Å) [YI₆ octahedron]", "Cu": "6 I (2 at 2.57, 2 at 3.04 and 2 at 3.23 Å, the nearest two 180° apart) [CuI₆ octahedron, uneven bonds]", "I1": "1 Y at 3.02 Å, 1 Cu at 3.23 Å and 4 Cs (2 at 4.00 and 2 at 4.09 Å)", "I2": "1 Y at 3.00 Å, 1 Cu at 3.04 Å and 4 Cs (2 at 3.88 and 2 at 4.48 Å)", "I3": "1 Cu at 2.57 Å, 1 Y at 3.04 Å and 2 Cs at 3.89 Å"}, "lowest_mixture_of_other_formulas": [{"formula": "Cs3YI6", "space_group": "P4_2/m", "share_of_atoms": 0.667, "formation_energy_eV_per_atom": -1.773, "structure_is_by_analogy": true}, {"formula": "Cu4I5", "space_group": "I-4", "share_of_atoms": 0.18, "formation_energy_eV_per_atom": -0.215, "structure_is_from": "OQMD"}, {"formula": "YI3", "space_group": "R-3", "share_of_atoms": 0.133, "formation_energy_eV_per_atom": -1.624, "structure_is_from": "the Materials Project"}, {"formula": "Cu", "share_of_atoms": 0.02}], "energy_above_that_mixture_meV_per_atom": 57}, "structure": {"cell": {"a": 10.966, "b": 12.5, "c": 7.997, "beta": 132.03}, "sites": [["Cs", "4g", 0, 0.2554, 0], ["Y", "2c", 0, 0, 0.5], ["Cu", "2d", 0, 0.5, 0.5], ["I", "4h", 0, 0.242, 0.5], ["I", "4i", 0.2005, 0, 0.9981], ["I", "4i", 0.3193, 0, 0.5972]], "relaxed_in": "r²SCAN+rVV10", "before_relaxation": {"source": "a calculated one from the Alexandria database", "space_group": "C2/m", "cell": {"a": 10.797, "b": 13.284, "c": 8.164, "beta": 129.16}, "sites": [["Cs", "4g", 0, 0.2567, 0], ["Y", "2c", 0, 0, 0.5], ["Cu", "2d", 0, 0.5, 0.5], ["I", "4h", 0, 0.2284, 0.5], ["I", "4i", 0.1785, 0, 0.9675], ["I", "4i", 0.3388, 0, 0.621]]}}, "notes_on_the_results": {"notes": ["Through its 6 I, Y shares corners with 6 Cu. Through its 6 I, Cu shares corners with 6 Y. That count leaves out Cs.", "Another structure of this formula, one from the Materials Project in space group Fm-3m, lies 3 meV per atom above the crystal, which counts as a tie, and has nearly the same volume.", "No moments survive from a start with parallel spins.", "The band gap is indirect, from the zone-boundary point k = (0.5, 0.5, 0) to the zone-boundary point k = (0, 0, 0.5). The least direct gap lies at the zone-boundary point k = (0, 0, 0.5). Here k is in the reciprocal axes of the conventional cell."], "on_the_method": {"known_error": "On compounds with a large volume per atom in our tests, it missed measured formation enthalpies by 0.06 eV per atom and volumes by 1.7% on average. Its competing phases and elements may have used any of our builds. Put on one zero, their energies agreed within 0.13 meV per atom in nine of ten, but about one magnetic run in fifty ended in another state."}}, "run_times": {"relaxation_and_ground_state": ["The learned potential PET-MAD, first guess at the structure, which DFT may not use (10 atoms): 11 s on 4 vCPUs (Intel Xeon).", "Our DFT code, r²SCAN+rVV10 single point, 2 runs (10 atoms): 12 s (16 k-points) and 15 s (3×3×3 k-mesh, spin-polarised) on 4 vCPUs.", "Our DFT code, r²SCAN+rVV10 relaxation, 2 runs (10 atoms): 18 s (3×3×3 k-mesh, 8 steps) and 43 s (5×5×5 k-mesh, 2 steps) on 16 vCPUs (Intel Xeon).", "Our DFT code, r²SCAN+rVV10 single point with band energies (10 atoms, 3×3×3 k-mesh, bands at 46 k-points): 12 s on 16 vCPUs (Intel Xeon).", "Our DFT code, r²SCAN+rVV10 single point with band energies (10 atoms, 3×3×3 k-mesh, bands at 24 k-points): 25 s on 4 vCPUs (Intel Xeon).", "Our DFT code, r²SCAN+rVV10+SOC single point with band energies (10 atoms, 16 k-points, bands at 10 k-points): 9 s on 16 vCPUs (Intel Xeon).", "Together these used 26 vCPU-minutes."]}}